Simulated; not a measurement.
{"material": "P2₁/m MoTe₂(001) on R-3m Ti₈C₅(0001)", "family": "joints between two conductors", "design": {"substrate": "Ti8C5", "film": "MoTe2 P2_1/m", "fit": 1}, "method": "One abrupt interface between two stoichiometric slabs in vacuum, at 0 K, with the film strained to the substrate. Indices are on the axes of each space group's standard setting. Each crystal was relaxed beforehand in r²SCAN+rVV10 in VASP. The learned potential PET-MAD ranked its faces and endings, and with D3 chose the arrangement, and but for magnetic metals and some other magnets set the film's thinning and inner displacements and each slab's far face, which DFT holds as they are. r²SCAN+rVV10 in our DFT code (PAW, 480 eV, dipole correction) relaxed up to 6 Å on each side of the interface, and the same atoms of each slab alone, for up to three pairs of endings. The values are those of the pair with the highest work of separation less the cost of its two cuts, which is the potential's less what the bare slabs gain in DFT.", "check_against_measurements": {"summary": "The works were compared with published values for 30 pairs. The 6 pairs of solid elements, whose values rest on estimated surface energies, were 0.27 J/m² off (root mean square), but the 24 of a metal on a carbide, nitride or boride, mostly measured as liquid drops and then raised by 28% (the median by which the solid metals' calculated surface energies exceed their liquids' measured surface tensions), were 1.3 J/m² too high on average, and their differences hardly beat predicting none (1.15 against 1.26 J/m²). The work functions of 41 faces, nearly all of elements, were 0.31 eV off, and 0.11 eV too low on average. Works between other compounds, and the distance, are unchecked. About a fifth of the library was added after this comparison: most of its magnets, ordered alloys and semimetals, every crystal of over 24 atoms, and those with Pr, Nd or a noble gas.", "properties": {"work of separation": {"bar": "missed, with an error in a change of 1.18 J/m², against a bar of 0.45 and 1.44 for predicting no change", "least_change_taken_as_resolved": "1.45 J/m²"}, "contact potential": {"bar": "missed, with an error in a change of 0.41 eV, against a bar of 0.30 and 0.82 for predicting no change", "least_change_taken_as_resolved": "0.45 eV"}}}, "warnings": ["Nothing tests how far the two crystals would react in time, or whether this interface could be grown. Other faces, endings or oxygen contents can give very different values."], "caution": "Some of these results are doubtful; see the notes after them.", "substrate": {"formula": "Ti8C5", "space_group": "R-3m", "lattice_lengths_A": [6.117, 6.117, 14.826], "face": "(0001)", "cells_in_the_ending": 1, "outer_planes_before_relaxing": "Ti₄, C₄ at 1.2 Å, Ti₄ at 2.3 Å", "on_the_relaxed_bare_face": "each element's outermost atom lies at a depth of 0.0 Å for Ti and 1.1 Å for C", "bare_work_function_eV": 4.78}, "film": {"formula": "MoTe2", "space_group": "P2_1/m", "lattice_lengths_A": [6.331, 3.497, 14.167], "face": "(001)", "cells_in_the_ending": 1, "outer_planes_before_relaxing": "Te, Te at 0.6 Å, Mo₂ at 2.1 Å", "on_the_relaxed_bare_face": "each element's outermost atom lies at a depth of 0.0 Å for Te and 2.0 Å for Mo", "note": "The lattice lengths are the unstrained crystal's, and the bare levels the strained film's.", "bare_work_function_eV": 4.82}, "fit": "3 cells of MoTe₂(001) on 2 of Ti₈C₅(0001), with [100] along [11-20], in 64.8 Å² and 114 atoms; the film is strained by +1.0% and −3.4% in the plane and +2.2% along its normal", "values": {"work_of_separation_J_per_m2": 2.19, "shortest_distance_across_A": 2.71, "contact_potential_eV": 0.03}, "standard_errors": {"contact_potential_eV": 0.01}, "definitions": {"work_of_separation_J_per_m2": "The energy to part the interface into two relaxed slabs, with the film still strained.", "shortest_distance_across_A": "The shortest distance between an atom of the substrate and one of the film.", "contact_potential_eV": "The film's work function less the substrate's, on the bare faces that join.", "standard_errors": "Rough allowances for tied endings, a field in a slab, charge in r²SCAN's bands or a semimetal's gap on the k-mesh. They aren't statistical, and leave out the method's own error."}, "search": ["the learned potential PET-MAD, with D3's dispersion, relaxed 64 placings of 4 pairs of endings, and has a work of separation of 2.69 J/m² for this one", "Ti₈C₅ ends, before relaxing and in one cell of its face, in Ti₄, C₄ at 1.2 Å, Ti₄ at 2.3 Å", "MoTe₂ ends, before relaxing and in one cell of its face, in Te, Te at 0.6 Å, Mo₂ at 2.1 Å"], "other_endings": ["in the same DFT with MoTe₂ ending in another arrangement of the same planes, which ranks 0.00 J/m² behind: contact potential +0.01 eV and work of separation 2.19 J/m², with a bare work function of 4.80 eV for MoTe₂ and Te–Ti nearest across (its joined cell's furthest atom, of Te, moved 0.59 Å)", "in the same DFT with Ti₈C₅ ending in C, Ti₄ at 1.3 Å, C₄ at 2.5 Å and MoTe₂ ending in another arrangement of the same planes, which ranks 0.63 J/m² behind: contact potential −0.15 eV and work of separation 1.56 J/m², with a bare work function of 4.94 eV for Ti₈C₅, a bare work function of 4.80 eV for MoTe₂ and Te–C nearest across (its joined cell's furthest atom, of Te, moved 1.10 Å; less sure, for the start of a reaction or of mixing)", "another pair of endings ties with the first, in this ranking or in the potential's alone, so its values could have come first"], "bonding": "shortest distance across 2.71 Å (Te–Ti, the film's atom first); contacts within 1.17 times their covalent radii and 0.7 Å of both atoms' shortest: Te–Ti 21.6 per nm² at 2.71–3.08 Å", "structure": {"cell_A": [[6.117, 0.0, 0.0], [0.0, 10.595, 0.0], [0.0, 0.0, 40.32]], "symbols": "C Ti Ti Ti Ti C C C C Ti Ti Ti Ti C Ti Ti Ti Ti C C C C Ti Ti Ti Ti C Ti Ti Ti Ti C C C C Ti Ti Ti Ti C Ti Ti Ti Ti C C C C Ti Ti Ti Ti C Ti Ti Ti Ti C C C C Ti Ti Ti Ti C Ti Ti Ti Ti C C C C Ti Ti Ti Ti Te Te Mo Mo Te Te Te Te Mo Mo Te Te Te Te Mo Mo Te Te Te Te Mo Mo Te Te Te Te Mo Mo Te Te Te Te Mo Mo Te Te", "substrate_atoms": 78, "positions_from_the_learned_potential_A": [[0.0, 10.59, 6.79], [0.0, 1.67, 7.93], [1.61, 4.46, 7.93], [4.51, 4.46, 7.93], [3.06, 1.77, 7.98], [0.0, 3.53, 9.05], [1.54, 0.89, 9.11], [4.58, 0.89, 9.11], [3.06, 3.53, 9.11], [0.0, 0.0, 10.3], [3.06, 0.05, 10.28], [4.55, 2.63, 10.28], [1.57, 2.63, 10.28], [3.06, 1.76, 11.57], [3.06, 3.48, 12.86], [1.57, 0.91, 12.86], [4.55, 0.91, 12.86], [-0.0, 3.53, 12.88], [0.0, 0.0, 14.04], [4.59, 2.65, 14.04], [1.53, 2.65, 14.04], [3.06, 0.0, 14.04], [3.06, 1.77, 15.2], [-0.0, 1.81, 15.21], [1.49, 4.39, 15.21], [4.63, 4.39, 15.21], [0.0, 3.53, 16.5], [0.0, 5.23, 17.79], [4.65, 2.67, 17.78], [1.46, 2.67, 17.78], [6.12, 10.59, 17.85], [3.06, 1.74, 18.95], [1.51, 4.41, 19.0], [4.6, 4.42, 19.0], [0.0, 1.77, 18.99], [6.1, 3.53, 20.18], [3.06, 3.5, 19.98], [1.53, 0.91, 20.09], [4.6, 0.89, 20.1], [3.06, 5.3, 6.79], [3.06, 6.97, 7.93], [4.67, 9.76, 7.93], [1.45, 9.76, 7.93], [6.12, 7.07, 7.98], [3.06, 8.83, 9.05], [4.59, 6.18, 9.11], [1.52, 6.18, 9.11], [0.0, 8.82, 9.11], [3.06, 5.3, 10.3], [0.0, 5.35, 10.28], [1.49, 7.92, 10.28], [4.63, 7.93, 10.28], [0.0, 7.06, 11.57], [6.12, 8.78, 12.86], [4.63, 6.2, 12.86], [1.49, 6.2, 12.86], [3.06, 8.83, 12.88], [3.06, 5.3, 14.04], [1.53, 7.95, 14.04], [4.59, 7.95, 14.04], [-0.0, 5.3, 14.04], [6.12, 7.06, 15.2], [3.06, 7.11, 15.21], [4.55, 9.69, 15.21], [1.57, 9.69, 15.21], [3.06, 8.82, 16.5], [3.06, 10.52, 17.79], [1.58, 7.98, 17.79], [4.54, 7.97, 17.79], [3.06, 5.29, 17.83], [0.0, 7.07, 19.0], [4.6, 9.71, 19.02], [1.52, 9.72, 19.02], [3.06, 7.04, 18.96], [3.05, 8.81, 20.09], [6.12, 8.81, 20.11], [4.62, 6.18, 20.1], [1.51, 6.16, 20.09], [5.49, 3.52, 33.53], [2.46, 1.75, 32.99], [4.87, 1.75, 31.56], [0.97, 3.52, 31.36], [3.39, 3.51, 29.96], [0.36, 1.75, 29.39], [4.02, 1.78, 26.42], [1.03, 3.52, 25.82], [4.71, 3.51, 24.49], [2.35, 1.55, 24.33], [6.11, 1.75, 22.63], [2.94, 3.52, 22.58], [5.49, 10.58, 33.53], [2.46, 8.82, 32.99], [4.87, 8.82, 31.56], [0.97, 10.58, 31.36], [3.39, 10.58, 29.96], [0.36, 8.81, 29.39], [4.13, 8.81, 26.26], [0.96, 10.54, 25.94], [4.7, 0.18, 24.4], [2.42, 8.82, 24.26], [6.08, 8.81, 22.94], [3.05, 10.57, 22.26], [5.49, 7.05, 33.53], [2.46, 5.29, 32.99], [4.87, 5.29, 31.56], [0.97, 7.05, 31.36], [3.39, 7.05, 29.96], [0.36, 5.28, 29.39], [4.03, 5.25, 26.42], [0.96, 7.09, 25.95], [4.71, 6.85, 24.4], [2.35, 5.49, 24.33], [6.11, 5.28, 22.59], [3.05, 7.07, 22.27]], "relaxed_positions_A": [[0.0, 10.59, 6.79], [0.0, 1.67, 7.93], [1.61, 4.46, 7.93], [4.51, 4.46, 7.93], [3.06, 1.77, 7.98], [0.0, 3.53, 9.05], [1.54, 0.89, 9.11], [4.58, 0.89, 9.11], [3.06, 3.53, 9.11], [0.0, 0.0, 10.3], [3.06, 0.05, 10.28], [4.55, 2.63, 10.28], [1.57, 2.63, 10.28], [3.06, 1.76, 11.57], [3.06, 3.48, 12.86], [1.57, 0.91, 12.86], [4.55, 0.91, 12.86], [0.0, 3.53, 12.88], [0.0, 0.0, 14.04], [4.59, 2.65, 14.04], [1.53, 2.65, 14.04], [3.06, 0.0, 14.04], [3.06, 1.77, 15.2], [0.0, 1.81, 15.21], [1.49, 4.39, 15.21], [4.63, 4.39, 15.21], [-0.0, 3.52, 16.51], [-0.0, 5.23, 17.79], [4.64, 2.66, 17.78], [1.46, 2.65, 17.79], [6.12, 10.59, 17.86], [3.06, 1.75, 18.97], [1.52, 4.4, 19.0], [4.59, 4.4, 19.01], [-0.0, 1.75, 19.0], [6.1, 3.51, 20.16], [3.05, 3.51, 20.01], [1.53, 0.9, 20.11], [4.6, 0.88, 20.11], [3.06, 5.3, 6.79], [3.06, 6.97, 7.93], [4.67, 9.76, 7.93], [1.45, 9.76, 7.93], [6.12, 7.07, 7.98], [3.06, 8.83, 9.05], [4.59, 6.18, 9.11], [1.52, 6.18, 9.11], [0.0, 8.82, 9.11], [3.06, 5.3, 10.3], [0.0, 5.35, 10.28], [1.49, 7.92, 10.28], [4.63, 7.93, 10.28], [0.0, 7.06, 11.57], [6.12, 8.78, 12.86], [4.63, 6.2, 12.86], [1.49, 6.2, 12.86], [3.06, 8.83, 12.88], [3.06, 5.3, 14.04], [1.53, 7.95, 14.04], [4.59, 7.95, 14.04], [0.0, 5.3, 14.04], [6.12, 7.06, 15.2], [3.06, 7.11, 15.21], [4.55, 9.69, 15.21], [1.57, 9.69, 15.21], [3.06, 8.83, 16.51], [3.06, 10.53, 17.81], [1.58, 7.97, 17.79], [4.54, 7.97, 17.79], [3.06, 5.3, 17.83], [0.0, 7.06, 18.97], [4.59, 9.7, 19.02], [1.51, 9.71, 19.03], [3.06, 7.04, 18.97], [3.05, 8.8, 20.11], [6.11, 8.8, 20.1], [4.61, 6.18, 20.08], [1.51, 6.17, 20.09], [6.44, 3.51, 33.67], [3.4, 1.75, 33.13], [5.82, 1.75, 31.71], [1.92, 3.51, 31.51], [4.33, 3.51, 30.1], [1.31, 1.74, 29.54], [4.04, 1.72, 26.5], [1.08, 3.49, 25.82], [4.72, 3.35, 24.56], [2.39, 1.47, 24.4], [6.07, 1.71, 22.63], [2.93, 3.49, 22.72], [6.44, 10.57, 33.67], [3.4, 8.81, 33.13], [5.82, 8.81, 31.71], [1.92, 10.57, 31.51], [4.33, 10.57, 30.1], [1.31, 8.8, 29.54], [4.04, 8.87, 26.47], [0.94, 10.52, 26.01], [4.7, 0.04, 24.5], [2.41, 8.79, 24.35], [6.15, 8.8, 22.95], [3.05, 10.53, 22.29], [6.44, 7.04, 33.67], [3.4, 5.28, 33.13], [5.82, 5.28, 31.71], [1.92, 7.04, 31.51], [4.33, 7.04, 30.1], [1.31, 5.27, 29.54], [4.16, 5.26, 26.39], [0.93, 7.1, 25.99], [4.65, 7.16, 24.54], [2.41, 5.52, 24.41], [6.12, 5.3, 22.36], [3.11, 7.01, 22.3]], "largest_force_eV_per_A": 0.065}, "notes_on_the_results": {"warnings": ["MoTe₂ has few states at its Fermi level, which its faces, strain or doping can therefore move, and it's calculated without spin–orbit coupling."]}, "run_times": ["structure search with the learned potential PET-MAD and D3 (114 atoms): 268 s on 16 vCPUs (AMD EPYC).", "r²SCAN+rVV10 relaxation of a slab in our DFT code, 7 runs (36 to 114 atoms): 104 to 2,433 s each on 16 vCPUs (Intel Xeon).", "r²SCAN+rVV10 single point of a slab in our DFT code, 3 runs (114 atoms): 243 to 383 s each on 60 vCPUs (AMD EPYC, Intel Xeon).", "r²SCAN+rVV10 single point of a slab in our DFT code, 4 runs (36 to 78 atoms): 195 to 494 s each on 16 vCPUs (Intel Xeon)."]}